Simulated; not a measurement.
{"fragment": "Ti(C2H5)Br3", "formula": "TiC2H5Br3", "face": "Al₃Ti(110)", "about": "Part of a network of reactions for the thermal atomic layer deposition of Al3Ti on itself. The slab was cut from the crystal at rev-vdW-DF2's lattice (a = 3.833, c = 8.610 Å), and is 8.1 Å thick, with its lowest 57% of atoms held and Al outermost. In rev-vdW-DF2 it had the lowest surface energy of 23 endings of 9 low-index faces that aren't polar, each in its smallest cell, at chemical potentials midway between those of the film's equilibria with its two neighbouring solids. In rev-vdW-DF2's tests of this slab with Cl, CO and an adatom, a finer k-mesh than the energies' moved an energy of adsorption by up to 0.03 eV (1.9%), a wider cell (where the site was the same) by 0.007 eV (0.5%), and more held layers by 0.07 eV (4.5%), where the percentages are of those energies' mean size.", "method": "Plane-wave PAW DFT. rev-vdW-DF2 made the structures and vibrations, from starts that learned potentials proposed, and r²SCAN+rVV10, optB88-vdW and RPBE are single points on those structures. optB88-vdW is close kin to rev-vdW-DF2, so their agreement shows little, and RPBE has no dispersion, so it binds large fragments too weakly. A star marks what is adsorbed. Each fragment is alone in its cell on a clean face, where a film that grows is crowded and rough. Energies are electronic, with no zero-point energy unless they say so. The slab is Al66Ti18, with its lowest 48 atoms held, in a cell of 1.40 nm² by 25 Å, with a dipole correction. Its k-mesh is 2×2 shifted for structures and 3×3 shifted for energies, which are extrapolated from a Gaussian smearing of 0.2 eV. Each energy had a search for lower electronic states. rev-vdW-DF2's also tested for a magnet, and the other methods have spin only where it found one. Free molecules and solids were relaxed in rev-vdW-DF2 too, in cells and meshes of their own, and each method has one cutoff for them and the slab. Atoms count as bonded within 1.22 times the sum of their covalent radii plus 0.1 Å, and hollows of different stacking aren't told apart. Wavenumbers are with the slab held still, so by the reduced mass the stretch of a bond to one of its atoms is too low, by up to about half where that atom is much the lighter.", "search": "The learned potential PET-MAD relaxed 112 starts, which were made by docking it at random sites. It then tried 96 changes to the lowest. Another learned potential relaxed 144 more starts. DFT relaxed 4 of the proposed structures.", "known_errors": ["Against 9 binding energies of H, O and small molecules on Ru, Rh and Ir, derived from measurements, the mean absolute error was 0.33 eV (29% of the mean size) in rev-vdW-DF2, 0.49 (43%) in r²SCAN+rVV10, 0.33 (29%) in optB88-vdW and 0.29 (25%) in RPBE. In rev-vdW-DF2, all of them were too strong. RPBE's error is mostly that of NH₃ and two alkanes, which it binds too weakly or not at all. In rev-vdW-DF2, 7 differences between them of over 0.2 eV (0.61 on average) were 25% off, and 100% had the right sign. So rev-vdW-DF2 missed our pass mark (0.2 eV and 25%, with differences under 50% off and 85% right in sign). Trends between faces are barely tested. No measured case had a halogen, a precursor or a large ligand, or was on Mo or a compound.", "In all 26 whole reactions that were checked against tabulated enthalpies (of metal halides, carbonyls and RuO₄), all four methods put the way from the gaseous precursor to the film too far uphill, by a mean 1.6 to 1.9 eV a molecule (47% to 57% of the mean size). Their spread doesn't show this error, and how it's shared among the steps is unknown.", "A random 75 early fragments were searched again, about three times as hard and from another seed. In rev-vdW-DF2 that found a state over 0.1 eV lower (3% of a mean formation energy) in 6 of them, by at most 0.8 eV. The larger ones among them had had about 50 to 65 starts on PET-MAD, where later ones have 112."], "first_starts_that_became_something_else_on_PET-MAD": {"Ti(C2H5)Br2* + Br*": 4}, "formation_energy_eV": {"reaction": "Ti(solid) + 3 HBr(g) + 2 CH4(g) → Ti(C2H5)Br3* + 3 H2(g)", "rev-vdW-DF2": -4.52, "r²SCAN+rVV10": -4.74, "optB88-vdW": -4.77, "RPBE": -2.74, "range": "2.03 eV, 48% of their mean size (0.25 eV without RPBE)", "signs": "agree"}, "in_rev-vdW-DF2": {"bonded": "Ti to 4 Al and 1 Ti; Br to 1 Al (×3); C to 1 Al", "bonds_to_the_slab_Å": {"Ti1–Ti(s)": [2.76], "Ti1–Al(s)": [2.77, 2.95, 3.03, 3.05], "Br2–Al(s)": [2.5], "Br3–Al(s)": [2.54], "Br4–Al(s)": [2.56], "C5–Al(s)": [2.15]}, "own_bonds_Å": {"Ti1–Br2": 2.65, "Ti1–Br3": 2.6, "Ti1–Br4": 2.6, "Ti1–C5": 2.4, "Ti1–H7": 2.09, "C5–C8": 1.54}, "bader_charge_e": -1.62, "bader_charges_e": {"Ti1": 1.16, "Br2": -0.71, "Br3": -0.69, "Br4": -0.69, "C5": -0.65, "C8": 0.01}, "work_function_eV": {"clean": 4.3, "with_it": 4.37}, "d_band_centre_of_the_bonded_atoms_when_clean_eV": 1.23, "largest_move_of_a_slab_atom_Å": 0.18, "poses_and_their_eV_above_it_on_the_structures_mesh": [["Ti to 4 Al and 1 Ti; Br to 1 Al (×3); C to 1 Al", 0.0], ["Ti to 4 Al and 1 Ti; Br to 1 Al (×3); C to 1 Al", 0.04], ["Ti to 4 Al and 1 Ti; Br to 1 Al (×3); C to 1 Al", 0.16], ["Ti to 5 Al; Br to 1 Al (×3); C to 1 Al", 0.56]], "structure_Å": "Ti1 0.00 0.00 1.54; Br2 1.59 1.87 2.55; Br3 1.79 -1.62 2.50; Br4 -1.87 1.57 2.45; C5 -1.48 -1.74 2.30; H6 -2.52 -1.38 2.40; H7 -0.92 -1.11 3.05; C8 -1.37 -3.18 2.81; H9 -1.60 -3.24 3.88; H10 -0.36 -3.60 2.66; H11 -2.08 -3.84 2.28; Ti(s) 0.06 0.11 -1.21; Al(s) 1.43 2.26 0.09; Al(s) -1.33 -2.00 0.17; Al(s) -1.34 2.26 0.04; Al(s) 1.45 -2.07 0.02"}, "run_times": ["a search for a fragment's poses with the learned potential PET-MAD (95 atoms): 562 s on 16 vCPUs (AMD EPYC).", "relaxations with a learned potential, and not DFT (95 atoms): 25 s on one shared H100.", "rev-vdW-DF2 relaxation of a slab, 5 runs (84 to 95 atoms): 22 to 614 s each on 16 vCPUs (AMD EPYC, Intel Xeon).", "rev-vdW-DF2 single point on a slab, with a search for lower electronic states, 3 runs (84 to 95 atoms): 16 to 228 s each on 16 vCPUs (AMD EPYC).", "r²SCAN+rVV10 single point on a slab, with a search for lower electronic states, 2 runs (84 to 95 atoms): 87 to 109 s each on 16 vCPUs (AMD EPYC).", "optB88-vdW single point on a slab, with a search for lower electronic states, 2 runs (84 to 95 atoms): 23 to 152 s each on 16 vCPUs (AMD EPYC, Intel Xeon).", "RPBE single point on a slab, with a search for lower electronic states, 2 runs (84 to 95 atoms): 21 to 47 s each on 16 vCPUs (AMD EPYC, Intel Xeon).", "rev-vdW-DF2 force constants of an adsorbate by finite differences in the DFT code, 2 runs (95 atoms): 496 to 655 s each on 16 vCPUs (AMD EPYC)."]}